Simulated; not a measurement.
{"material": "amorphous C₅₀Si₅₀ at 2.539 g/cm³", "nominal_atomic_percent": {"C": 50.0, "Si": 50.0}, "how_its_cells_were_made": "Learned potentials (NEPs) cooled 6 melts of about 100 atoms (starting temperature 3500 to 4000 K) at 8.4 to 140 K/ps, at the stated density. Of several coolings of each, the amorphous one of lowest energy was annealed by the learned potential PET-MAD. The amorphous ones were 6 from the NEP fitted to PBEsol. VASP, in r²SCAN+rVV10 without spin, then relaxed each glass's atoms at 0 K. Springs hindered gas molecules from forming while it was hot. The density is an input. So fast a quench leaves far more dangling bonds than a real film has, and the composition may really crystallise or unmix.", "cell": "Number 6 of 6. One cell's values scatter about the glass's.", "atoms_in_the_cell": {"C": 50, "Si": 50}, "structure": {"method": "A learned potential's quench, last relaxed in r²SCAN+rVV10 by our DFT code.", "cubic_cell_side_angstrom": 10.945, "positions_angstrom": {"C": [[2.42, 3.53, 4.73], [7.18, 6.99, 0.11], [3.48, 0.63, 4.74], [4.6, 8.11, 10.89], [5.7, 3.52, 7.35], [3.58, 10.78, 1.58], [10.07, 3.01, 7.27], [3.75, 5.7, 7.08], [3.86, 9.37, 7.15], [1.65, 9.75, 3.76], [0.66, 8.84, 7.68], [2.91, 6.95, 4.73], [4.21, 5.25, 10.57], [10.19, 3.9, 4.23], [0.8, 1.73, 2.38], [9.78, 10.03, 2.24], [5.09, 6.22, 2.46], [10.9, 6.96, 3.36], [5.56, 2.35, 0.6], [6.02, 0.22, 6.71], [5.88, 6.03, 5.04], [7.6, 1.83, 8.89], [7.31, 8.41, 6.18], [4.95, 3.42, 8.51], [7.7, 7.71, 3.18], [8.07, 2.2, 5.7], [8.75, 5.7, 5.84], [1.77, 0.52, 8.64], [10.12, 7.63, 0.68], [2.27, 7.51, 1.6], [1.73, 4.32, 8.8], [9.43, 4.99, 9.05], [9.76, 10.34, 9.77], [10.66, 2.38, 10.34], [6.75, 9.52, 9.12], [4.78, 0.54, 9.67], [8.01, 1.94, 2.56], [4.83, 9.1, 4.05], [6.62, 10.18, 1.37], [9.01, 10.66, 7.16], [8.97, 7.68, 8.52], [2.64, 2.42, 10.91], [5.53, 2.89, 3.78], [0.15, 1.01, 4.95], [7.37, 10.73, 4.12], [7.41, 4.64, 2.43], [6.51, 6.31, 8.17], [0.72, 5.65, 6.29], [0.69, 4.66, 0.9], [1.22, 10.4, 0.28]], "Si": [[0.25, 4.49, 7.76], [8.17, 10.92, 8.9], [5.88, 4.8, 3.62], [7.5, 6.98, 5.03], [9.76, 1.29, 6.32], [5.54, 5.41, 6.79], [9.07, 3.77, 5.77], [1.72, 10.93, 5.3], [10.71, 3.04, 1.26], [7.13, 1.66, 4.2], [7.22, 8.09, 7.98], [5.72, 6.43, 9.94], [10.45, 5.72, 4.81], [4.62, 7.15, 4.08], [2.03, 10.07, 7.48], [2.82, 9.16, 0.61], [6.83, 1.98, 7.07], [3.11, 1.29, 9.48], [10.43, 9.56, 0.46], [4.65, 10.34, 5.66], [3.82, 2.43, 4.44], [3.47, 4.79, 8.7], [8.17, 0.07, 2.37], [4.13, 3.46, 0.21], [9.0, 6.82, 10.24], [9.31, 3.06, 9.05], [0.57, 6.45, 1.45], [9.51, 8.07, 2.54], [2.49, 5.22, 5.58], [7.56, 10.19, 5.95], [2.05, 0.94, 1.2], [5.27, 10.28, 8.27], [9.94, 9.25, 8.17], [3.33, 7.53, 6.63], [8.57, 6.02, 7.76], [6.37, 8.82, 10.9], [0.18, 0.06, 3.21], [6.48, 9.36, 3.19], [1.17, 7.3, 7.09], [5.15, 0.38, 0.72], [3.92, 6.66, 1.03], [1.68, 7.84, 3.5], [0.78, 2.68, 4.14], [5.89, 2.1, 9.65], [9.01, 3.57, 2.72], [3.45, 10.27, 3.35], [6.56, 2.95, 2.03], [1.21, 3.63, 10.37], [6.95, 6.43, 1.92], [0.31, 0.57, 9.84]]}}, "density": {"method": "It's an input.", "g_per_cm3": 2.54}, "pressure": {"method": "The static pressure at that density, in r²SCAN+rVV10 by our DFT code.", "known_error": "It was within 1.5 GPa of VASP's in 19 films. It depends on the quench, and isn't a prediction of a deposited film's stress.", "caution": "Some of these results are doubtful; see the notes after them.", "gpa": -12.7, "notes_on_the_results": {"caution": ["At this density the quenched network is strongly stretched, so the values below aren't those of a film that is free of stress."]}}, "thermal_conductivity": {"method": "Calculated by the harmonic theory of Allen and Feldman, in r²SCAN+rVV10 without spin, by our plane-wave PAW DFT code. That relaxed the cell's atoms again at its volume, to 0.003 eV/Å, and found its force constants by perturbation theory, at 500 eV and the k-point (¼, ¼, ¼). They were interpolated to 4×4×4 wavevectors. The long-ranged forces of the Born charges are left out in this cell, where the filled and empty levels at that k-point, which may be a defect's, lie within 0.5 eV, and the levels there are smeared by 0.05 eV. A mode's diffusivity sums its couplings to the others by the heat flux, and we gave that sum's delta function a Gaussian's standard deviation of 1.6 meV, which is four spacings of the lower half of the modes. The modes have Bose–Einstein statistics, and the structure is frozen at every temperature. Anharmonicity, the long free paths of sound waves, any electrons' heat and a film's interfaces are left out.", "known_error": "It failed its check, and can read far too low. For 17 films of silicon nitride, silicon and carbon at room temperature, it gave a median 0.7 of the measured value, and 0.4 to 1.0 for eight in ten. It told them apart no better than one constant does. Hydrogenated silicon came out at a third of the measured value, and a bulk diamond-like carbon at under a tenth. Three carbon films read 0.8 to 1.5 at room temperature, and 0.4 to 0.9 at 100 K.", "cautions": ["Some of these results are doubtful; see the notes after them."], "at_300_k_w_per_m_k": 1.3, "along_x_y_and_z_at_300_k_w_per_m_k": [1.28, 1.42, 1.21], "by_temperature_w_per_m_k": {"100 K": 0.542, "150 K": 0.848, "200 K": 1.06, "250 K": 1.21, "300 K": 1.3, "400 K": 1.42, "500 K": 1.49, "600 K": 1.53}, "notes_on_the_results": {"cautions": ["In this cell, halving or doubling the Gaussian changes the value at 300 K by 14%.", "In this cell, halving or doubling the Gaussian changes the value at 100 K by 28%."]}}, "run_times": ["r²SCAN+rVV10 relaxation, perturbation theory and Allen–Feldman sums in our DFT code (100 atoms): 458 s on 16 vCPUs (AMD EPYC)."]}